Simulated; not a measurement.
{"formula": "V5Ir", "space_group": "Cmmm", "property": "barrier to an atom's migration", "of": {"atom": "V", "mechanism": "vacancy", "path": "the easiest"}, "method": {"name": "r²SCAN in a supercell, on paths from nudged elastic bands in the learned potential PET-MAD", "program": "The DFT code, with UPET 0.3.1 and ASE 3.30 for the paths", "known_error": "For vacancies in eight pure metals in our tests, plain r²SCAN missed measured barriers by 0.12 eV on average."}, "notes": ["The barrier is the least energy, above the lowest form of one isolated vacancy, at which the hops that were found join into an endless path. The energy to make the vacancy, its binding to other defects, and zero-point motion are left out.", "The supercell has 54 atoms and repeats every 8.9 Å, with the crystal's lattice held. The vacancy is neutral, since the crystal is a metal.", "The potential's own figures and the size corrections come from structures that the learned potential PET-MAD relaxed and DFT didn't. The potential was trained on r²SCAN.", "Only hops between V's own sites were tried, though in an alloy a path through another element's may be lower.", "Each energy has its own size correction, for the strain between the defect and its periodic copies, which the potential finds in a cell of 324 atoms.", "An element's sites are numbered in the order in which the structure lists them.", "The search follows a limited number of forms and hops, and can miss a lower path.", "Fixed settings of the search for hops, unless a run says otherwise: BFGS relaxes the defect's forms to 0.015 eV/Å or for 150 steps, whichever comes first. Each hop is first relaxed halfway along, in up to 5 of the roomiest ways past the atoms in between. Only hops that may bear on a barrier, and a few more, get a band, by one of those ways. Another way gets one only if its middle lies below that band's top, so a lower way can be missed. A band starts with 5 to 9 images between its ends, and has springs of 1 eV/Å² and the improved tangent. FIRE moves it to 0.3 eV/Å or for 25 steps, and then, with its top image climbing and looser limits for the others, to 0.04 eV/Å or for 80 steps. A band that passes a resting place is split there. A top image that hasn't settled is then moved on its own, by BFGS. A hop is given up if its ends relax to other places, if over 0.12 eV/Å is left on its top image, or if an atom jumps over 2.2 Å between images. In a larger cell BFGS relaxes each form and saddle to 0.01 eV/Å or for 110 steps, with a saddle kept from moving along its unstable mode, or along its band if none is found. It counts as lost there if its fastest atom's distance to one of its 4 nearest neighbours changes by over 0.3 Å. Any band still running 120 minutes into the search is stopped, and so is any relaxation at 180 minutes.", "Fixed settings of the denser bands in PET-MAD: up to 12 hops that still have no saddle, and may decide the easiest path or the barrier that was asked for, get such bands from two starts, and keep the lower. Those have 7 to 35 images between their ends, whatever number the run has set, and springs of 5 eV/Å². FIRE moves them whole for up to 250 steps, and only then do their top images climb, by BFGS. They are given up 220 minutes into the search, and in this potential the search's other two limits on time are 180 minutes longer than usual.", "Fixed settings of DFT's correction of a hop: it takes up to 10 quasi-Newton steps, which start from the potential's force constants and move no atom over 0.2 Å. They end once the next is predicted to change the energy by under 0.02 eV, or 0.06 after the last that is allowed, and that change is added. A saddle whose first forces reach 0.15 eV/Å (rms) is also tested by a step off it, if any step is left.", "The values leave out spin–orbit coupling."], "values": {"barrier_eV": 0.81, "path_crosses_the_crystal": "along c", "hops_calculated_in_DFT": [{"between": "V1 and V3", "length_Å": 2.55, "direction": "in the bc plane", "saddle_above_the_lowest_form_eV": 0.81}], "neighbours_of_the_moving_atom": {"at_the_limiting_saddle": "4 V at 2.44 to 2.63 Å and 2 Ir at 2.54 Å", "nearest_other_atom_there": "V at 3.11 Å", "nearest_V_there_had_they_not_moved": "2.42 to 2.54 Å", "nearest_V_when_it_is_on_its_lattice_site": "8 at 2.52 to 2.61 Å"}, "size_correction_in_the_barrier_eV": -0.05, "by_the_learned_potential_alone": {"barrier_eV": 0.99, "energies_along_the_limiting_hop_without_size_correction_eV": [0.0, 0.32, 0.79, 0.99, 1.04, 0.78, 0.53], "limiting_hop_bows_by_Å": 0.0}}, "structure": {"cell": {"a": 4.297, "b": 12.512, "c": 2.956}, "sites": [["V", "2a", 0, 0, 0], ["V", "4i", 0, 0.3294, 0], ["V", "4j", 0, 0.1658, 0.5], ["Ir", "2c", 0.5, 0, 0.5]], "relaxed_in": "r²SCAN", "starting_structure": "a calculated one from the Alexandria database"}, "ground_state": {"method": "r²SCAN", "program": "dft", "energy_above_hull_meV_per_atom": 40, "magnetic_order": "none"}, "notes_on_the_results": {"notes": ["As the potential relaxes it, without DFT, the vacancy is lowest at V1. It is 0.52 eV higher at V3 and 0.75 eV higher at V2.", "On the potential's vacancy and saddle, r²SCAN found forces of 0.13 eV/Å (rms). Relaxing them in r²SCAN moved atoms by up to 0.19 Å. That took 1 step for the vacancy and 2 steps for the saddle.", "Of 9 candidate hops, the potential has a finished band for 3. With no correction for the cell's size, it has the limiting hop's top at 1.04 eV. The lowest hops that this calculation left to the potential are one from V3 to V2, of 2.52 Å in the bc plane, with its top at 1.19 eV; one from V3 to V2, of 2.61 Å along ⟨101⟩, at 1.36 eV. Those with no finished band include one from V1 to V1, of 2.96 Å along c, whose roughly relaxed middle lies at 2.61 eV.", "Joining hops into one network in all three directions takes 1.28 eV, by a calculation that rests partly on structures which only the potential relaxed.", "In the supercell the potential has 1.04 eV for the saddle that limits its own easiest path, and on the same structures, with no atom moved, a second potential, PET-OMat, has 0.84 eV."]}, "run_times": {"this_property": ["The learned potential PET-MAD, relaxations and nudged elastic bands for a vacancy's hops, then single points of the smaller cell in PET-OMat (53 atoms, at least 3 paths, minima and saddles relaxed again with 323 atoms): 3.1 min on 16 vCPUs (AMD EPYC).", "The learned potential PET-MAD, finite-difference Hessian to precondition DFT's steps, 2 runs (53 atoms): 37 to 43 s each on 4 vCPUs (AMD EPYC).", "r²SCAN single point, 5 runs (53 atoms, 96 k-points): 24 s to 2.1 min each on 16 vCPUs, summing to 6.2 min.", "Together these used 2.6 vCPU-hours."]}}